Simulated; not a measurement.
{"film": "amorphous Ga–Zn oxide (Ga:Zn = 1:5)", "defect": "one added H", "method": "Plane-wave PAW DFT in VASP 6.6.1, with the potentials In_d, Ga_d_GW, Zn, O and H, at 450 eV, in a periodic amorphous cell of about 72 metal atoms, made self-consistent at the one k-point (¼, ¼, ¼). Each run begins with a rough one in PBEsol, which in a charged cell gives a BRMIX warning, as it starts from neutral atoms. Every run is a single point at a structure that r²SCAN relaxed in our DFT code, in a cell that a learned potential had quenched. A defect's structure is a minimum from a search about one site. It needn't be the lowest there, nor its charge the stable one. The cell has one defect for about 100 O, and a uniform background cancels any charge. Its O are matched to the perfect film's by the least movement, which also names any vacant site, and a distance from the defect is from the nearest of that site and its H. r²SCAN and LAK are meta-GGAs, and HSE06 is a screened hybrid. A quadrupole coupling, as NMR sees it, is C_Q = eQV_zz/h, where V_zz is the largest principal value in size of the electric field gradient at the nucleus, with the atoms at rest and no spin. η is that tensor's asymmetry, from 0 to 1, and near 1 the sign of C_Q means little. Q is 2.85783 for ²H, −25.58 for ¹⁷O, 772 for ¹¹⁵In, 107 for ⁷¹Ga and 122 for ⁶⁷Zn, in mb (Pyykkö, Mol. Phys. 116, 1328, 2018), the last good to 8%. The cores are frozen, so their polarisation is left out. The atoms described are any H, any hydroxyl's O, the nearest metal to any H on metal and, where electrons are trapped, the nearby metal or pair of metals whose spheres gain most s electrons in r²SCAN. Beside an H, those must also match the metals that hold the electrons in our DFT code. If that leaves no O or no metal, the most changed one is added, which is that within 4 Å whose 1s level the defect moves most, up or down. In, Ga and Zn count as bonded to O within 2.65, 2.35 and 2.5 Å, and to H within 2.45, 2.2 and 2.25, and H to O within 1.3. Sites with no such form, which can be most of them, give no value. Two sites that lead to one form count once, and a quantity is over those that have it in all its methods.", "film's_making": "The film is modelled by 7 cubic, periodic and stoichiometric cells of 150 atoms, with no surface and no hydrogen of their own. A learned potential cooled each from a melt, at 30 K/ps from 1,900 to 700 K, at no pressure. Most compositions were cooled more slowly, but those like this one then tend to crystallise. 1 more of this film's cells was dropped for beginning to crystallise. r²SCAN relaxed the cells to zero pressure, though a cube keeps a shear stress of about 1 GPa, and aged them: it put a vacancy (neutral, and +2) or a proton at each O, or a hydride beside each metal atom, relaxed, undid that and relaxed again, and kept any form that was over 0.04 eV lower with no O–O or metal–metal bond. A wider search can still find lower ones. A sputtered or ALD film isn't made so, and its structure may differ.", "known_errors": "Against PySCF's r²SCAN with all electrons in 11 small molecules, the gradients at In, Ga and Zn were on average 10 to 12% too small with the usual potentials, and 2 to 4% with semicore ones, which free the next s and p shells. With either they were about 4% too small at O, and 3% too large at H. In four cells of amorphous InGaZnO₄, semicore potentials raised In's by 10%, Ga's by 9% and Zn's by 4%. No value here is corrected for that. In five defects' cells with the usual potentials, a cutoff of 600 eV or four k-points moved an element's in r²SCAN by under 1% on average. No larger cell was tried, and no second code has repeated a film.", "lab_check": "Against seven measured couplings of Zn, Ga and O in crystalline oxides and hydroxides, r²SCAN's median miss was 20%, which misses our bar of 15%, LAK's 20% and HSE06's 18%. r²SCAN's were 20 to 26% too small at three Ga, 43% at the one Zn, and up to 17% too large at three O. With semicore potentials, which we tried afterwards, its median miss was 18%. We found none at In or H, or in a film.", "summary_of": "Quadrupole couplings", "density_g/cm³": 5.27, "cells": 7, "the size of ²H's C_Q at a hydroxyl's H at charge +1, in MHz": {"values": 28, "how_many_of_those_are_of_a_form_that": {"leaves a lasting rearrangement of the film": 10, "lies over another that a wider search found at its site": 2}, "mean": {"r²SCAN": 0.241, "LAK": 0.24, "HSE06": 0.242}, "standard_deviation": {"r²SCAN": 0.045, "LAK": 0.047, "HSE06": 0.046}, "least": {"r²SCAN": 0.165, "LAK": 0.162, "HSE06": 0.165}, "most": {"r²SCAN": 0.298, "LAK": 0.299, "HSE06": 0.299}, "mean_by_the_atom's_neighbours,_or_for_a_hydroxyl's_H_by_its_O's": {"GaZn2 (5 values)": {"r²SCAN": 0.238, "LAK": 0.237, "HSE06": 0.239}, "Zn3 (19 values)": {"r²SCAN": 0.245, "LAK": 0.244, "HSE06": 0.246}}}, "the size of ²H's C_Q at a hydroxyl's H at charge −1 (with two electrons trapped on metals), in MHz": {"how_many_of_those_are_of_a_form_that": {"leaves a lasting rearrangement of the film": 21, "lies over another that a wider search found at its site": 6, "is shallow in r²SCAN, and may ionise in a larger cell": 14}, "mean": {"r²SCAN": 0.243, "LAK": 0.242, "HSE06": 0.244}, "standard_deviation": {"r²SCAN": 0.042, "LAK": 0.044, "HSE06": 0.043}, "least": {"r²SCAN": 0.156, "LAK": 0.152, "HSE06": 0.155}, "mean_by_the_atom's_neighbours,_or_for_a_hydroxyl's_H_by_its_O's": {"GaZn (5 values)": {"r²SCAN": 0.241, "LAK": 0.24, "HSE06": 0.242}, "GaZn2 (3 values)": {"r²SCAN": 0.23, "LAK": 0.228, "HSE06": 0.231}, "Zn3 (20 values)": {"r²SCAN": 0.243, "LAK": 0.242, "HSE06": 0.244}}}, "the size of ²H's C_Q at an H on metal at charge −1, in MHz": {"values": 27, "how_many_of_those_are_of_a_form_that": {"leaves a lasting rearrangement of the film": 10, "is of a sort that usually isn't the lowest at this charge": 27}, "mean": {"r²SCAN": 0.063, "LAK": 0.065, "HSE06": 0.065}, "standard_deviation": {"r²SCAN": 0.017, "LAK": 0.017, "HSE06": 0.017}, "least": {"r²SCAN": 0.036, "LAK": 0.037, "HSE06": 0.038}, "most": {"r²SCAN": 0.095, "LAK": 0.097, "HSE06": 0.097}, "mean_by_the_atom's_neighbours,_or_for_a_hydroxyl's_H_by_its_O's": {"Zn2 (18 values)": {"r²SCAN": 0.063, "LAK": 0.065, "HSE06": 0.065}, "Zn3 (4 values)": {"r²SCAN": 0.055, "LAK": 0.056, "HSE06": 0.057}}}, "the size of ¹⁷O's C_Q at a hydroxyl's O at charge +1, in MHz": {"values": 28, "how_many_of_those_are_of_a_form_that": {"leaves a lasting rearrangement of the film": 10, "lies over another that a wider search found at its site": 2}, "mean": {"r²SCAN": 5.43, "LAK": 5.67, "HSE06": 5.51}, "standard_deviation": {"r²SCAN": 1.01, "LAK": 1.0, "HSE06": 1.0}, "least": {"r²SCAN": 3.81, "LAK": 4.05, "HSE06": 3.91}, "most": {"r²SCAN": 6.82, "LAK": 7.03, "HSE06": 6.96}, "mean_by_the_atom's_neighbours,_or_for_a_hydroxyl's_H_by_its_O's": {"GaZn2 (5 values)": {"r²SCAN": 5.36, "LAK": 5.54, "HSE06": 5.43}, "Zn3 (19 values)": {"r²SCAN": 5.35, "LAK": 5.64, "HSE06": 5.42}}}, "the size of ¹⁷O's C_Q at a hydroxyl's O at charge −1 (with two electrons trapped on metals), in MHz": {"how_many_of_those_are_of_a_form_that": {"leaves a lasting rearrangement of the film": 21, "lies over another that a wider search found at its site": 6, "is shallow in r²SCAN, and may ionise in a larger cell": 14}, "mean": {"r²SCAN": 5.31, "LAK": 5.55, "HSE06": 5.39}, "standard_deviation": {"r²SCAN": 1.12, "LAK": 1.12, "HSE06": 1.1}, "least": {"r²SCAN": 2.66, "LAK": 2.81, "HSE06": 2.85}, "mean_by_the_atom's_neighbours,_or_for_a_hydroxyl's_H_by_its_O's": {"GaZn (5 values)": {"r²SCAN": 5.95, "LAK": 6.11, "HSE06": 6.04}, "GaZn2 (3 values)": {"r²SCAN": 5.44, "LAK": 5.61, "HSE06": 5.51}, "Zn3 (20 values)": {"r²SCAN": 5.08, "LAK": 5.36, "HSE06": 5.15}}}, "the size of ¹⁷O's C_Q at the most changed O within 4 Å at charge −1, in MHz": {"values": 27, "how_many_of_those_are_of_a_form_that": {"leaves a lasting rearrangement of the film": 10, "is of a sort that usually isn't the lowest at this charge": 27}, "mean": {"r²SCAN": 3.19, "LAK": 3.03, "HSE06": 3.29}, "standard_deviation": {"r²SCAN": 1.19, "LAK": 1.12, "HSE06": 1.21}, "least": {"r²SCAN": 1.18, "LAK": 1.12, "HSE06": 1.21}, "most": {"r²SCAN": 5.43, "LAK": 5.29, "HSE06": 5.49}, "mean_by_the_atom's_neighbours,_or_for_a_hydroxyl's_H_by_its_O's": {"GaZn3 (7 values)": {"r²SCAN": 2.67, "LAK": 2.56, "HSE06": 2.75}, "Zn3 (6 values)": {"r²SCAN": 4.07, "LAK": 3.8, "HSE06": 4.18}, "Zn4 (9 values)": {"r²SCAN": 2.83, "LAK": 2.7, "HSE06": 2.91}}}, "the size of ⁶⁷Zn's C_Q at a metal with a share of the trapped electrons at charge −1 (with two electrons trapped on metals), in MHz": {"values": 42, "how_many_of_those_are_of_a_form_that": {"leaves a lasting rearrangement of the film": 29, "is of a sort that in HSE06 is almost never as stable as charge +1, except in Ga-rich films with no In": 42, "lies over another that a wider search found at its site": 9, "is shallow in r²SCAN, and may ionise in a larger cell": 23}, "mean": {"r²SCAN": 24.6, "LAK": 25.4, "HSE06": 26.0}, "standard_deviation": {"r²SCAN": 9.7, "LAK": 9.7, "HSE06": 9.7}, "least": {"r²SCAN": 5.8, "LAK": 5.7, "HSE06": 6.1}, "most": {"r²SCAN": 42.4, "LAK": 43.2, "HSE06": 44.4}, "mean_by_the_atom's_neighbours,_or_for_a_hydroxyl's_H_by_its_O's": {"2 O (9 values)": {"r²SCAN": 38.7, "LAK": 39.4, "HSE06": 40.1}, "3 O (33 values)": {"r²SCAN": 20.8, "LAK": 21.5, "HSE06": 22.1}}}, "the size of ⁶⁷Zn's C_Q at the most changed metal within 4 Å at charge +1, in MHz": {"values": 22, "how_many_of_those_are_of_a_form_that": {"leaves a lasting rearrangement of the film": 8, "lies over another that a wider search found at its site": 1}, "mean": {"r²SCAN": 24.9, "LAK": 25.4, "HSE06": 25.6}, "standard_deviation": {"r²SCAN": 9.0, "LAK": 9.2, "HSE06": 9.1}, "least": {"r²SCAN": 12.4, "LAK": 12.6, "HSE06": 13.0}, "most": {"r²SCAN": 49.7, "LAK": 50.6, "HSE06": 50.4}}, "the size of ⁶⁷Zn's C_Q at the nearest metal to an H on metal at charge −1, in MHz": {"values": 26, "how_many_of_those_are_of_a_form_that": {"leaves a lasting rearrangement of the film": 9, "is of a sort that usually isn't the lowest at this charge": 26}, "mean": {"r²SCAN": 19.9, "LAK": 20.3, "HSE06": 20.6}, "standard_deviation": {"r²SCAN": 8.9, "LAK": 9.1, "HSE06": 9.2}, "least": {"r²SCAN": 4.3, "LAK": 4.3, "HSE06": 4.1}, "most": {"r²SCAN": 40.7, "LAK": 41.4, "HSE06": 41.7}, "mean_by_the_atom's_neighbours,_or_for_a_hydroxyl's_H_by_its_O's": {"3 O and 1 H (23 values)": {"r²SCAN": 20.6, "LAK": 21.0, "HSE06": 21.3}, "4 O and 1 H (3 values)": {"r²SCAN": 14.3, "LAK": 14.7, "HSE06": 15.0}}}, "the size of ⁷¹Ga's C_Q at a metal with a share of the trapped electrons at charge −1 (with two electrons trapped on metals), in MHz": {"values": 11, "how_many_of_those_are_of_a_form_that": {"leaves a lasting rearrangement of the film": 8, "lies over another that a wider search found at its site": 2, "is of a sort that in HSE06 is almost never as stable as charge +1, except in Ga-rich films with no In": 11, "is shallow in r²SCAN, and may ionise in a larger cell": 1}, "mean": {"r²SCAN": 22.3, "LAK": 23.3, "HSE06": 23.6}, "standard_deviation": {"r²SCAN": 5.5, "LAK": 5.8, "HSE06": 5.7}}, "the size of ⁷¹Ga's C_Q at the most changed metal within 4 Å at charge +1, in MHz": {"values": 6, "how_many_of_those_are_of_a_form_that": {"leaves a lasting rearrangement of the film": 2, "lies over another that a wider search found at its site": 1}, "mean": {"r²SCAN": 17.9, "LAK": 18.0, "HSE06": 18.6}, "standard_deviation": {"r²SCAN": 3.1, "LAK": 3.2, "HSE06": 3.1}, "least": {"r²SCAN": 14.0, "LAK": 14.1, "HSE06": 14.7}, "most": {"r²SCAN": 23.3, "LAK": 23.7, "HSE06": 24.1}}}